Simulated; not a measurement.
{"formula": "Ca3Mg2In9", "space_group": "Immm", "property": "electric field gradients and quadrupole couplings", "method": {"name": "r²SCAN", "program": "dft", "known_error": "In our tests on 74 crystals, 83 quadrupole couplings of various elements lay typically 10% from the measured ones, and within 25% four times in five, though small ones can be far off."}, "notes": ["The gradients are for atoms at rest. Vzz is the tensor's principal value of largest size. A coupling is the size of eQVzz/h, for the isotope's tabulated quadrupole moment Q (Stone, IAEA, INDC(NDS)-0833, 2021). A site's number counts its element's sites in the structure's order.", "Spin–orbit coupling is left out, which can move the gradients at and beside In. In our tests it moved some heavy elements' by next to nothing, and Bi's in Bi₂Se₃ by over half."], "caution": "Some of these results are doubtful; see the notes after them.", "values": {"sites": {"Ca1": {"Vzz_1e21_V_per_m2": 0.97, "asymmetry": 0.46, "isotope": "43Ca", "quadrupole_coupling_size_MHz": 0.958, "highest_NQR_line_MHz": 0.201}, "Ca2": {"Vzz_1e21_V_per_m2": -0.51, "asymmetry": 0.03, "isotope": "43Ca", "quadrupole_coupling_size_MHz": 0.501, "highest_NQR_line_MHz": 0.107}, "Mg": {"Vzz_1e21_V_per_m2": 0.28, "asymmetry": 0.34, "isotope": "25Mg", "quadrupole_coupling_size_MHz": 1.33, "highest_NQR_line_MHz": 0.391}, "In1": {"Vzz_1e21_V_per_m2": -5.23, "asymmetry": 0.35, "Vzz_axis": "along a", "isotope": "115In", "quadrupole_coupling_size_MHz": 97.6, "highest_NQR_line_MHz": 16.1}, "In2": {"Vzz_1e21_V_per_m2": 7.27, "asymmetry": 0.16, "Vzz_axis": "at 78° to its shortest bond (to In)", "isotope": "115In", "quadrupole_coupling_size_MHz": 136, "highest_NQR_line_MHz": 22.6}, "In3": {"Vzz_1e21_V_per_m2": -2.41, "asymmetry": 0.97, "isotope": "115In", "quadrupole_coupling_size_MHz": 45.0, "highest_NQR_line_MHz": 6.89}}}, "structure": {"cell": {"a": 4.702, "b": 10.96, "c": 14.155}, "sites": [["Ca", "2a", 0, 0, 0], ["Ca", "4i", 0, 0, 0.2953], ["Mg", "4h", 0, 0.1798, 0.5], ["In", "2d", 0.5, 0, 0.5], ["In", "8l", 0, 0.2897, 0.1478], ["In", "8l", 0, 0.3693, 0.3516]], "relaxed_in": "r²SCAN", "starting_structure": "a calculated one from the Alexandria database"}, "ground_state": {"method": "r²SCAN", "program": "dft", "energy_above_hull_meV_per_atom": 36, "magnetic_order": "none"}, "notes_on_the_results": {"notes": ["At In3, a coarser mesh of k-points changes the gradient by 15%.", "By Löwdin's projections, In1's p orbital along the axis of Vzz holds 1.10 electrons, and the two across it 0.79 each on average; In2's p orbital along the axis of Vzz holds 0.68 electrons, and the two across it 0.80 each on average; In3's p orbital along the axis of Vzz holds 0.81 electrons, and the two across it 0.81 each on average. These counts move charge from anions to cations, so they compare only between sites with like neighbours, and to about 0.03 electron. In our tests such counts followed large changes of a gradient, but not always those of about 10%.", "At Ca1, Ca2 and Mg, a coarser mesh of k-points may change the gradient by up to a quarter, or by 0.04 × 10²¹ V/m² where it is small.", "Where the asymmetry is near 1, Vzz's sign and axis say little."]}, "run_times": {"this_property": ["r²SCAN single point with electric field gradients, 2 runs (14 atoms): 6 s (288 k-points) and 9 s (576 k-points) on 16 vCPUs (AMD EPYC).", "r²SCAN single point (14 atoms, 288 k-points): 18 s on 16 vCPUs (Intel Xeon).", "Together these used 8.8 vCPU-minutes."]}}